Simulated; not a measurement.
{"fragment": "SiH3I", "formula": "SiH3I", "face": "TiSi(210)", "about": "Part of a network of reactions for the thermal atomic layer deposition of TiSi on itself. The slab was cut from the crystal at rev-vdW-DF2's lattice (a = 6.520, b = 3.632, c = 4.994 Å), and is 8.2 Å thick, with its lowest 56% of atoms held and Si outermost. In rev-vdW-DF2 it had the lowest surface energy of 38 endings of 9 low-index faces that aren't polar, each in its smallest cell, at chemical potentials midway between those of the film's equilibria with its two neighbouring solids. In rev-vdW-DF2's tests of this slab with Cl, CO and an adatom, a finer k-mesh than the energies' moved an energy of adsorption by up to 0.005 eV (0.3%), a wider cell (where the site was the same) by 0.006 eV (0.4%), and more held layers by 0.03 eV (1.6%), where the percentages are of those energies' mean size.", "method": "Plane-wave PAW DFT. rev-vdW-DF2 made the structures and vibrations, from starts that learned potentials proposed, and r²SCAN+rVV10, optB88-vdW and RPBE are single points on those structures. optB88-vdW is close kin to rev-vdW-DF2, so their agreement shows little, and RPBE has no dispersion, so it binds large fragments too weakly. A star marks what is adsorbed. Each fragment is alone in its cell on a clean face, where a film that grows is crowded and rough. Energies are electronic, with no zero-point energy unless they say so. The slab is Ti32Si32, with its lowest 36 atoms held, in a cell of 0.97 nm² by 25 Å, with a dipole correction. Its k-mesh is 2×2 shifted for structures and 3×3 shifted for energies, which are extrapolated from a Gaussian smearing of 0.2 eV. Each energy had a search for lower electronic states. rev-vdW-DF2's also tested for a magnet, and the other methods have spin only where it found one. Free molecules and solids were relaxed in rev-vdW-DF2 too, in cells and meshes of their own, and each method has one cutoff for them and the slab. Atoms count as bonded within 1.22 times the sum of their covalent radii plus 0.1 Å, and hollows of different stacking aren't told apart. Wavenumbers are with the slab held still, so by the reduced mass the stretch of a bond to one of its atoms is too low, by up to about half where that atom is much the lighter.", "search": "The learned potential PET-MAD relaxed 40 starts, which were made by bringing the free molecule down onto the face, and as that could put its centre on the slab, 24 more that were docked. It then tried 16 changes to the lowest. Another learned potential relaxed 96 more starts. DFT relaxed 3 of the proposed structures.", "known_errors": ["Against 9 binding energies of H, O and small molecules on Ru, Rh and Ir, derived from measurements, the mean absolute error was 0.33 eV (29% of the mean size) in rev-vdW-DF2, 0.49 (43%) in r²SCAN+rVV10, 0.33 (29%) in optB88-vdW and 0.29 (25%) in RPBE. In rev-vdW-DF2, all of them were too strong. RPBE's error is mostly that of NH₃ and two alkanes, which it binds too weakly or not at all. In rev-vdW-DF2, 7 differences between them of over 0.2 eV (0.61 on average) were 25% off, and 100% had the right sign. So rev-vdW-DF2 missed our pass mark (0.2 eV and 25%, with differences under 50% off and 85% right in sign). Trends between faces are barely tested. No measured case had a halogen, a precursor or a large ligand, or was on Mo or a compound.", "A random 75 early fragments were searched again, about three times as hard and from another seed. In rev-vdW-DF2 that found a state over 0.1 eV lower (3% of a mean formation energy) in 6 of them, by at most 0.8 eV. The larger ones among them had had about 50 to 65 starts on PET-MAD, where later ones have 112."], "first_starts_that_became_something_else_on_PET-MAD": {"SiH3* + I*": 13, "SiH2I* + H*": 1}, "adsorption_energy_eV": {"reaction": "SiH3I(g) → SiH3I*", "rev-vdW-DF2": -1.79, "r²SCAN+rVV10": -1.82, "optB88-vdW": -1.68, "RPBE": -0.76, "range": "1.06 eV, 70% of their mean size (0.14 eV without RPBE)", "signs": "agree"}, "formation_energy_eV": {"reaction": "SiH4(g) + HI(g) → SiH3I* + H2(g)", "rev-vdW-DF2": -2.44, "r²SCAN+rVV10": -2.51, "optB88-vdW": -2.35, "RPBE": -1.37, "range": "1.14 eV, 53% of their mean size (0.16 eV without RPBE)", "signs": "agree"}, "desorption": {"about": "Whole, by detailed balance with an ideal gas, assuming that every collision sticks with no barrier, on 15 sites a nm². It may react sooner. The adsorbate's atoms vibrate harmonically on a rigid slab, with imaginary modes and those under 50 cm⁻¹ raised to that, which understates the entropy of what is loosely bound.", "°C": [200, 300, 400], "rev-vdW-DF2_zero_point_change_on_adsorbing_eV": -0.0, "free_energy_of_adsorption_at_10_Pa_eV": {"rev-vdW-DF2": [-0.53, -0.27, -0.01], "r²SCAN+rVV10": [-0.55, -0.29, -0.03], "optB88-vdW": [-0.42, -0.16, 0.1], "RPBE": [0.51, 0.77, 1.02]}, "log10_rate_constant_per_s": {"rev-vdW-DF2": [-1.8, 1.4, 3.7], "r²SCAN+rVV10": [-2.1, 1.2, 3.5], "optB88-vdW": [-0.6, 2.4, 4.5], "RPBE": [9.2, 10.5, 11.4], "range": [11.3, 9.3, 7.9], "range_without_RPBE": [1.5, 1.2, 1.0]}}, "in_rev-vdW-DF2": {"bonded": "Si to 1 Si and 2 Ti; H to 1 Ti (×2); I to 1 Ti", "bonds_to_the_slab_Å": {"Si1–Ti(s)": [2.56, 2.67], "Si1–Si(s)": [2.61], "H2–Ti(s)": [1.84], "H3–Ti(s)": [1.93], "I5–Ti(s)": [2.91]}, "own_bonds_Å": {"Si1–H2": 1.64, "Si1–H3": 1.62, "Si1–H4": 1.49, "Si1–I5": 2.77}, "bader_charge_e": -0.68, "bader_charges_e": {"Si1": 1.62, "H2": -0.59, "H3": -0.62, "H4": -0.62, "I5": -0.47}, "work_function_eV": {"clean": 4.59, "with_it": 4.75}, "d_band_centre_of_the_bonded_atoms_when_clean_eV": 1.03, "largest_move_of_a_slab_atom_Å": 0.18, "wavenumbers_cm-1": "43 60 90 155 205 276 469 542 616 713 1201 1325 1393 1440 2147", "poses_and_their_eV_above_it_on_the_structures_mesh": [["Si to 1 Si and 2 Ti; H to 1 Ti (×2); I to 1 Ti", 0.0], ["Si to 1 Si and 2 Ti; H to 1 Ti; I to 2 Ti", 0.38]], "structure_Å": "Si1 0.00 0.00 1.49; H2 0.39 1.52 1.01; H3 -0.69 -1.47 1.51; H4 0.74 -0.04 2.78; I5 -2.27 1.28 2.43; Ti(s) 0.35 1.13 -0.78; Ti(s) -0.28 -1.94 -0.32; Si(s) 1.97 -0.79 -0.02; Ti(s) -2.56 2.42 -0.23"}, "run_times": ["a search for a fragment's poses with the learned potential PET-MAD (69 atoms): 359 s on 16 vCPUs (Intel Xeon).", "relaxations with a learned potential, and not DFT (69 atoms): 12 s on one shared H100.", "rev-vdW-DF2 relaxation of a slab, 4 runs (64 to 69 atoms): 52 to 105 s each on 16 vCPUs (AMD EPYC, Intel Xeon).", "rev-vdW-DF2 single point on a slab, with a search for lower electronic states, 3 runs (64 to 69 atoms): 60 to 491 s each on 16 vCPUs (AMD EPYC, Intel Xeon).", "r²SCAN+rVV10 single point on a slab, with a search for lower electronic states, 2 runs (64 to 69 atoms): 113 to 346 s each on 16 vCPUs (AMD EPYC, Intel Xeon).", "optB88-vdW single point on a slab, with a search for lower electronic states, 2 runs (64 to 69 atoms): 72 to 99 s each on 16 vCPUs (Intel Xeon).", "RPBE single point on a slab, with a search for lower electronic states, 2 runs (64 to 69 atoms): 32 to 41 s each on 16 vCPUs (Intel Xeon).", "rev-vdW-DF2 force constants of an adsorbate by finite differences in the DFT code (69 atoms): 291 s on 16 vCPUs (AMD EPYC)."]}